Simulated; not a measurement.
{"formula": "CaRhZn2Ga", "space_group": "Imm2", "property": "plasma frequency and Fermi velocity", "method": {"name": "r²SCAN", "program": "The DFT code and BoltzTraP2 26.3.1", "known_error": "In our tests on 28 metals, its plasma frequencies missed the measured ones by 13% in the median and were mostly too high, most of all in the magnets Fe and FeSn, at 1.7 and 2.6 times the measured."}, "notes": ["BoltzTraP2 interpolated the bands from 941 irreducible k-points. The sums over the Fermi surface are at 300 K, without spin–orbit coupling. The plasma frequency is Drude's, unscreened. All electrons are taken to have one mean free path λ, which isn't calculated. Correlations that make electrons heavier are left out."], "values": {"plasma_frequency_eV": 4.73, "rms_fermi_velocity_1e5_m_per_s": 5.58, "resistivity_times_mean_free_path_1e-16_ohm_m2": 12.9, "lowest_plasma_frequency_eV": 4.44, "highest_plasma_frequency_eV": 4.95, "resistivity_times_mean_free_path_along_best_axis_1e-16_ohm_m2": 11.8, "resistivity_times_mean_free_path_along_worst_axis_1e-16_ohm_m2": 15.9}, "structure": {"cell": {"a": 3.895, "b": 4.122, "c": 11.147}, "sites": [["Ca", "2a", 0, 0, 0], ["Rh", "2b", 0, 0.5, 0.2541], ["Zn", "2a", 0, 0, 0.3887], ["Zn", "2b", 0, 0.5, 0.7483], ["Ga", "2a", 0, 0, 0.617]], "relaxed_in": "r²SCAN", "starting_structure": "a calculated one from the Alexandria database"}, "ground_state": {"method": "r²SCAN", "program": "dft", "energy_above_hull_meV_per_atom": 87, "magnetic_order": "none"}, "notes_on_the_results": {"notes": ["The plasma frequency is 4.95 eV along a, 4.79 along b and 4.44 along c, with a root mean square of 4.73. On their own k-mesh, these sums have 0.49 states per eV and atom at the Fermi level.", "The resistivity times λ is 11.8 × 10⁻¹⁶ Ω m² along a, 11.9 along b and 15.9 along c, with a harmonic mean of 12.9."]}, "run_times": {"this_property": ["r²SCAN single point with band energies, 4 runs (5 atoms, 480 k-points): from 17 s (bands at 152 k-points) to 24 s (bands at 320 k-points) on 4 vCPUs (AMD EPYC), summing to 80 s.", "r²SCAN single point with band energies (5 atoms, 480 k-points, bands at 941 k-points): 10 s on 16 vCPUs (AMD EPYC).", "BoltzTraP2, band interpolation and Boltzmann transport, 3 runs (5 atoms, 5 bands): from 8 s (152 irreducible k-points) to 11 s (941 irreducible k-points) on 4 vCPUs (Intel Xeon), summing to 27 s.", "Together these used 9.8 vCPU-minutes."]}}